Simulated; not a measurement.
{"formula": "BaGaF5", "space_group": "P2_12_12_1", "property": "refractive index and optical absorption", "method": {"name": "r²SCAN by independent particles, moved to HSE06's gap, without excitons, local fields, phonons or spin–orbit coupling", "program": "dft", "known_error": "In our tests on 54 crystals with direct gaps over 1.2 eV, it missed the refractive index measured below the gap by 3% on average, while Abbe numbers were about a quarter too high, and absorption near the edge was often only half the measured."}, "notes": ["The onsets rest on HSE06's gap, which is too narrow in such halides, and leave out excitons, which lower a real edge and so take back part of that error. In our tests on five, that gap lay from 1.5 eV under the measured edge of absorption to 0.3 above it.", "The remaining notes are on the crystal's structure and ground state.", "The gap of a halide in r²SCAN is typically 25 to 35% too narrow, by our tests."], "caution": "The crystal's structure or ground state is in some doubt; see the notes after the results.", "values": {"refractive_index_at_long_wavelengths": 1.51, "electronic_permittivity": 2.28, "refractive_index_at_589_nm": 1.52, "refractive_index_at_589_nm_by_polarisation": {"along a": 1.51, "along b": 1.52, "along c": 1.52}, "birefringence_at_long_wavelengths": 0.011, "birefringence_at_589_nm": 0.012, "abbe_number": 100, "onset_of_direct_absorption_at_1_per_μm_eV": 8.64, "onset_above_band_gap_eV": 0.11, "onset_of_direct_absorption_at_10_per_μm_eV": 9.37, "direct_absorption_at_589_nm_per_μm": 0, "efficiency_of_an_ideal_solar_cell_0.5_μm_thick_by_direct_absorption_percent": 0.0}, "structure": {"cell": {"a": 4.93, "b": 5.679, "c": 13.933}, "sites": [["Ba", "4a", 0.2243, 0.1561, 0.1586], ["Ga", "4a", 0.1802, 0.1428, 0.4152], ["F", "4a", 0.0158, 0.8619, 0.002], ["F", "4a", 0.0356, 0.8945, 0.4846], ["F", "4a", 0.1189, 0.648, 0.1701], ["F", "4a", 0.1612, 0.0731, 0.8295], ["F", "4a", 0.1905, 0.6018, 0.8447]], "relaxed_in": "r²SCAN", "starting_structure": "a measured one from the Crystallography Open Database"}, "ground_state": {"method": "r²SCAN", "program": "dft", "energy_above_hull_meV_per_atom": 0, "magnetic_order": "none"}, "notes_on_the_results": {"notes": ["Every transition is moved up by 1.42 eV, which makes the least direct gap 8.54 eV, as in HSE06. That is also its band gap.", "The transition across r²SCAN's least direct gap, at Γ, is allowed: its Kane energy 2|p|²/m is 1.10 eV, as a mean over polarisations (3.3 along a, 0.00 along b and 0.01 along c). That is summed over the 3 transitions within about 0.03 eV of the lowest.", "Some polarisation reaches 1 per μm at 8.56 eV, and at 8.75 eV all of them do, a spread of 0.19 eV. By axis, it is first reached at 8.56 eV along a, 8.75 eV along b and 8.75 eV along c.", "Up to 16 eV, the mean ε₂, smoothed, has peaks of 2.5 at 12.8 eV and 1.7 at 15.5 eV.", "The remaining notes are on the crystal's structure and ground state.", "Learned potentials relaxed some other structures of this formula and put them higher, and DFT didn't calculate them, so one may still be lower."]}, "run_times": {"this_property": ["HSE06 single point with band energies (28 atoms, 18 k-points, bands at 1 k-point): 46 s on 16 vCPUs (AMD EPYC).", "r²SCAN single point with independent-particle optics, 2 runs (28 atoms, 48 k-points): 76 s (1 k-point for the optics, 83 empty bands) and 28 min (116 empty bands) on 4 vCPUs (Intel Xeon).", "Together these used 2.2 vCPU-hours."]}}